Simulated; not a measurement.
{"formula": "C14H15BrN2O4", "space_group": "P2_1", "property": "Bader charges", "method": {"name": "r²SCAN+rVV10, with Bader's analysis of the density", "program": "our DFT code", "known_error": "In our tests on over 100 crystals, our DFT code's and VASP's mean charges of an element differed by 0.01 e in the median, and by about 0.3 e at most, in perchlorates, where our DFT code's match a calculation with all the electrons."}, "notes": ["Sites are numbered by element in the order of the structure's list, and are given only where an element's atoms differ by 0.05 e or more.", "A Bader charge is not an oxidation state: in a salt it's usually smaller, and in an alloy it also counts how the atoms share the space.", "Our own script averages the atoms' charges, and gives any maximum of the density on a bond between two like atoms of a non-metal or metalloid to those atoms.", "The remaining notes are on the crystal's structure and ground state.", "In a crystal of molecules, the gap in r²SCAN+rVV10 was typically 35 to 45% narrower than by G₀W₀ in our tests."], "structure": {"cell": {"a": 8.242, "b": 5.988, "c": 14.705, "beta": 97.76}, "sites": [["C", "2a", 0.017, 0, 0.0783], ["C", "2a", 0.1343, 0.3269, 0.1678], ["C", "2a", 0.1519, 0.5793, 0.5864], ["C", "2a", 0.162, 0.7871, 0.8775], ["C", "2a", 0.1648, 0.7225, 0.5133], ["C", "2a", 0.2032, 0.2059, 0.666], ["C", "2a", 0.2222, 0.367, 0.5899], ["C", "2a", 0.2498, 0.6508, 0.4433], ["C", "2a", 0.3056, 0.2656, 0.7576], ["C", "2a", 0.308, 0.3022, 0.5189], ["C", "2a", 0.3224, 0.4418, 0.4449], ["C", "2a", 0.3279, 0.0609, 0.821], ["C", "2a", 0.4143, 0.1304, 0.9166], ["C", "2a", 0.4233, 0.8914, 0.7791], ["H", "2a", 0.0818, 0.887, 0.1293], ["H", "2a", 0.0997, 0.4262, 0.9496], ["H", "2a", 0.0937, 0.0276, 0.0244], ["H", "2a", 0.0744, 0.1936, 0.6759], ["H", "2a", 0.0826, 0.6331, 0.6404], ["H", "2a", 0.1155, 0.5065, 0.1669], ["H", "2a", 0.1073, 0.8852, 0.51], ["H", "2a", 0.1637, 0.2717, 0.239], ["H", "2a", 0.2369, 0.2876, 0.1312], ["H", "2a", 0.2404, 0.0407, 0.6449], ["H", "2a", 0.2487, 0.3971, 0.7939], ["H", "2a", 0.364, 0.138, 0.5203], ["H", "2a", 0.3879, 0.3869, 0.3898], ["H", "2a", 0.3729, 0.6773, 0.019], ["H", "2a", 0.4271, 0.3246, 0.7474], ["O", "2a", 0.1674, 0.9785, 0.8277], ["O", "2a", 0.2886, 0.6973, 0.9144], ["O", "2a", 0.3385, 0.172, 0.9792], ["O", "2a", 0.4266, 0.6453, 0.0829], ["N", "2a", 0.0102, 0.7121, 0.8779], ["N", "2a", 0.4948, 0.765, 0.7407], ["Br", "2a", 0.2709, 0.8458, 0.343]], "relaxed_in": "r²SCAN+rVV10", "starting_structure": "a measured one from the Crystallography Open Database"}, "values": {"mean_charges_e": {"C": 0.43, "H": 0.1, "O": -1.21, "N": -1.28, "Br": -0.1}, "charges_of_unlike_sites_e": {"C1": 0.31, "C2": 0.32, "C3": -0.04, "C4": 2.12, "C5": 0.0, "C6": 0.02, "C7": 0.0, "C8": -0.13, "C9": 0.02, "C10": -0.03, "C11": 0.0, "C12": 0.59, "C13": 1.78, "C14": 1.0, "H1": 0.04, "H2": 0.1, "H3": 0.07, "H4": 0.04, "H5": 0.05, "H6": 0.06, "H7": 0.08, "H8": 0.05, "H9": 0.09, "H10": 0.02, "H11": 0.05, "H12": 0.06, "H13": 0.11, "H14": 0.67, "H15": 0.08, "O1": -1.13, "O2": -1.27, "O3": -1.23, "O4": -1.22}, "mean_basin_volumes_Å3": {"C": 8.9, "H": 6.2, "O": 16.2, "N": 16.8, "Br": 37.1}}, "ground_state": {"method": "r²SCAN+rVV10", "program": "our DFT code", "energy_above_hull_meV_per_atom": 253, "magnetic_order": "none"}, "notes_on_the_results": {"notes": ["The basins leave out 2% of the cell, where the density is under 0.001 electrons per bohr³."]}, "run_times": {"this_property": ["Our DFT code, r²SCAN+rVV10 single point with Bader charges (72 atoms, 60 k-points): 30 s on 16 vCPUs (AMD EPYC)."]}}